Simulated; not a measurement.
{"property": "adsorption energy", "adsorbate": "WCl5", "adsorbate_name": "tungsten pentachloride", "adsorbate_formula": "Cl5W", "surface": "bare α-Al₂O₃(0001)", "series": ["Adsorption of compounds of W on bare α-Al₂O₃(0001), changing the ligands", "Adsorption of the compounds MCl5 on bare α-Al₂O₃(0001), changing the central atom M", "Adsorption of WCl5 on bare oxides, changing the oxide", "Adsorption of WCl5 on α-Al₂O₃(0001), changing how the surface is ended"], "definition": "The energy of the slab with one adsorbate, less those of the relaxed clean slab and the free adsorbate, so that a negative one means binding. It has no zero-point, thermal or spin–orbit term.", "method": "Plane-wave PAW DFT, with a dipole correction and Gaussian smearing of 0.01 eV, extrapolated to none. r²SCAN+rVV10 relaxed the slabs at a cutoff of 570 eV with the Γ point. rev-vdW-DF2, RPBE-D3, HSE06-D3 and ωB97M-V are self-consistent single points on those structures, at 510 eV (570 for ωB97M-V). D3 is the dftd3 library's, with zero damping for RPBE and Becke–Johnson damping for HSE06. The free adsorbate is in a box, at Γ. The DFT code's cutoffs are the middle of a smooth edge, and its single points have its search for lower electronic states. Its runs with the adsorbate are spin-polarised, with the total moment held.", "slab": "The slab was cut from the bulk crystal, with 4 Al–O₃–Al layers, of which the lowest is held. Its back is bare and relaxed. Its cell has 56 Al and 84 O, and one adsorbate on one side, which is 0.73 per nm².", "search": "The learned potential PET-MAD with D3 and another learned potential proposed poses from 208 starts and 48 further moves. DFT took a few steps in 10 trials, and went on to relax 5. The search was for the whole molecule, and didn't look for its reactions, whose products may lie much lower. Starts were put in contact, so a barrier may lie between the gas and a structure here.", "known_errors": "Against 25 measured energies of small molecules on bare MgO, TiO₂ and ZnO, r²SCAN+rVV10 passed our check. It missed them by 0.12 eV on average (20% of their mean), always binding too strongly, and changes between like cases by 0.08 eV (23%). The other methods' errors in the energies were 9% in rev-vdW-DF2, 17% in RPBE-D3, 24% in HSE06-D3 and 19% in ωB97M-V. None of those adsorbates had Cl or W, so this case counts as unchecked. In 76 adsorptions of molecules on silicon and, less often, its oxide and nitride, mostly weak ones, the mean differences from our values corrected to CCSD(T) were 8% (0.05 eV) for r²SCAN+rVV10, 10% for rev-vdW-DF2, 12% for ωB97M-V, 15% for RPBE-D3 and 17% for HSE06-D3. In 70 random cases, two searches that were at least as thorough as this one differed by over 0.05 eV in five (by up to 1.2 eV, or about 50%), and in a sixth only one of them found a minimum with the molecule whole. So a lower structure is missed in a few per cent or more. In 25 cases, 1.3 to 2 times the area moved the energy by 0.02 eV on average (1%), and 0.19 at most. In 27 cases on nine crystalline faces, a slab half as thick again moved it by 0.01 eV on average (1%) and 0.08 at most, but on rutile TiO₂(110) the thickness moved it by up to 0.3 eV (12%).", "adsorption_energy_eV": {"r²SCAN+rVV10": -3.15, "rev-vdW-DF2": -2.93, "RPBE-D3": -3.07, "HSE06-D3": -3.29, "ωB97M-V": -3.22}, "agreement": "The 5 functionals agree on the sign. They span 0.36 eV, or 11% of r²SCAN+rVV10's value.", "lower_product_from_another_start": {"about": "So in r²SCAN+rVV10 the whole adsorbate is at best metastable. The barrier to this wasn't calculated and may be high, and other products may lie lower.", "binding": "It is split into Cl4W (bonded to the surface's Al and O) and Cl (bonded to the surface's Al). Within the adsorbate 1 W–Cl bond opened. Within the slab 2 Al–O bonds opened and 1 Al–O bond formed.", "energy_from_the_same_zero_eV": {"r²SCAN+rVV10": -3.41, "rev-vdW-DF2": -3.18, "RPBE-D3": -3.4, "HSE06-D3": -3.56, "ωB97M-V": -3.56}}, "in_r²SCAN+rVV10": {"geometry": {"about": "A bond here is a distance within 0.4 Å of the sum of two covalent radii, or 0.3 Å with H.", "binding": "Its W is bonded to 1 O of the surface; 3 of its Cl are each bonded to 1 Al of the surface. Within the slab 2 Al–O bonds opened.", "bonds_to_the_surface": {"adsorbate W (which had bonds to 5 Cl) to surface O (which had bonds to 3 Al)": {"ang": [1.79], "bond_index_ICOBI": [1.35]}, "adsorbate Cl (which had bonds to 1 W) to surface Al (which had bonds to 3 O)": {"ang": [2.23, 2.34, 2.36], "bond_index_ICOBI": [0.62, 0.49, 0.54]}}, "height_of_its_lowest_Cl_over_the_outermost_Al_and_O_ang": 2.51, "its_most_changed_bonds_free_and_adsorbed_ang": {"W–Cl": [[2.225, 2.58], [2.31, 2.607], [2.234, 2.393], [2.237, 2.287]]}, "largest_move_in_the_slab_but_for_H_ang": {"O": 1.15}, "shortest_distance_to_its_periodic_images_ang": 7.95}, "parts_of_the_energy_eV": {"straining_the_slab": 4.89, "straining_the_adsorbate": 2.45, "joining_the_two_in_those_shapes": -10.49}, "rVV10's_term_within_the_whole_eV": -0.49, "bader_charges_e": {"net_on_the_adsorbate's_atoms": -0.59, "at_its_closest_bonds_before_and_after": {"adsorbate W (which had bonds to 5 Cl)": [2.25, 2.41], "surface O (which had bonds to 3 Al)": [-1.71, -1.17], "adsorbate Cl (which had bonds to 1 W)": [-0.42, -0.7], "surface Al (which had bonds to 3 O)": [2.55, 2.56]}}, "dipole_of_the_free_adsorbate_debye": 0.58, "shift_of_the_vacuum_level_on_adsorption_eV": 0.46, "moments_muB": {"free_adsorbate": 1.0, "clean_slab": 0.0, "slab_with_the_adsorbate": 1.0, "of_which_on_the_adsorbate_by_hirshfeld": 1.03}, "vibrations": {"about": "Harmonic and unscaled. The slab is fixed but for atoms bonded to the adsorbate (unless 6.5 or more times as heavy as their partner), so some modes are partly the slab's. The zero-point change is with all of it fixed. The adsorbed list has only modes with over 12% of their kinetic energy on the adsorbate, so it may lack the W–O and Al–Cl stretching against the surface, in which mostly the slab's lighter atom moves. Modes against the surface are rough, and those under 100 cm⁻¹ aren't listed.", "free_per_cm": [420, 410, 390, 362, 335, 188, 169, 166, 143, 108], "adsorbed_per_cm": [403, 384, 380, 355, 340, 289, 240, 211, 207, 179, 166, 154, 151, 137, 116, 103], "change_of_zero_point_energy_on_adsorption_eV": 0.04}, "other_relaxed_structures": [{"binding": "Its W is bonded to 1 O of the surface; 3 of its Cl are each bonded to 1 Al of the surface. Within the slab 2 Al–O bonds opened.", "closest_bonds": ["adsorbate W (which had bonds to 5 Cl) to surface O (which had bonds to 3 Al), 1.79 Å", "adsorbate Cl (which had bonds to 1 W) to surface Al (which had bonds to 3 O), 2.23 Å"], "energy_from_the_same_zero_eV": -3.1}, {"binding": "Its W is bonded to 3 O of the surface; 3 of its Cl are each bonded to 1 Al of the surface.", "closest_bonds": ["adsorbate W (which had bonds to 5 Cl) to surface O (which had bonds to 3 Al), 2.15 Å", "adsorbate W (which had bonds to 5 Cl) to surface O (which had bonds to 3 Al), 2.16 Å"], "energy_from_the_same_zero_eV": -3.08}], "structure": {"about": "In Å, from the slab's nearest atom, with z along the outward normal.", "cell_ang": [[12.576, 0.0, 0.0], [-6.288, 10.891, 0.0], [0.0, 0.0, 28.0]], "adsorbate": ["W 0.45 -0.41 1.68", "Cl -0.23 -2.92 1.51", "Cl -1.97 0.48 1.89", "Cl 1.25 1.67 2.17", "Cl 0.11 -0.87 3.90", "Cl 2.72 -1.16 1.57"], "nearest_atoms_of_the_slab": ["O 0.00 0.00 0.00", "Al -1.70 0.71 -0.32", "Al 3.14 -0.96 -0.72", "Al -0.39 -3.91 -0.63", "O -0.64 -2.33 -1.30", "O 1.83 -1.93 -1.26", "O -2.59 -0.44 -1.18", "O 2.85 0.68 -1.14", "O 4.71 -1.52 -1.12", "O 1.12 -4.59 -1.14", "O 0.99 2.61 -1.10", "O -1.60 2.23 -1.08", "O -1.64 -5.03 -1.10", "Al 2.27 3.72 -0.90", "O -4.21 1.57 -1.08", "Al 0.49 -1.61 -2.53", "Al 1.48 1.21 -2.10"]}}, "orbital_levels_from_the_vacuum_eV": {"about": "A thin slab's edges differ from a thick crystal's, and may be those of either face. An empty level within 1.2 eV of the vacuum is left out.", "r²SCAN+rVV10": {"clean_slab_over_the_whole_zone": {"highest_filled": -6.63, "lowest_empty": -1.29}, "free_adsorbate": {"highest_filled": -5.87, "lowest_empty": -5.34}, "with_the_adsorbate_on_the_mesh": {"highest_filled": -6.47, "lowest_empty": -5.0, "shares_of_those_on_the_adsorbate": [0.97, 0.8]}}, "HSE06": {"clean_slab_over_the_whole_zone": {"highest_filled": -7.37}, "free_adsorbate": {"highest_filled": -6.64, "lowest_empty": -5.09}, "with_the_adsorbate_on_the_mesh": {"highest_filled": -7.22, "lowest_empty": -4.66, "shares_of_those_on_the_adsorbate": [0.97, 0.8]}}}, "runs_below": "They are those on the slab with its adsorbate, and any that ran out of memory. The references' had like inputs, and are left out with their warnings. The first steps were stopped after six on purpose, which the DFT code can call a failure.", "run_times": ["relaxations with a learned potential, and not DFT (146 atoms): 27 s on one shared H100.", "search for poses with the learned potential PET-MAD-S 1.6.0 and D3 (146 atoms): 1,567 s on 16 vCPUs (AMD EPYC).", "r²SCAN+rVV10 first steps from several poses in the DFT code, 3 runs (146 atoms): 341 to 695 s each on 8 vCPUs (AMD EPYC).", "r²SCAN+rVV10 relaxation, 4 runs (146 atoms): 158 to 341 s each on 8 vCPUs (AMD EPYC).", "r²SCAN+rVV10 forces at displaced structures, for vibrations, in the DFT code (146 atoms): 4,317 s on 8 vCPUs (AMD EPYC).", "r²SCAN+rVV10 single point, 4 runs (146 atoms): 175 to 500 s each on 8 vCPUs (AMD EPYC).", "rev-vdW-DF2 and RPBE single points, 2 runs (146 atoms): 310 to 316 s each on 8 vCPUs (AMD EPYC).", "HSE06 single point, 2 runs (146 atoms): 26 to 34 s each on one H200.", "ωB97M-V single point, 2 runs (146 atoms): 47 to 54 s each on one H200."]}